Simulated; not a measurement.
{"formula": "V8Cr2Mn", "space_group": "C2/m", "property": "plasma frequency and Fermi velocity", "method": {"name": "r²SCAN", "program": "The DFT code and BoltzTraP2 26.3.1", "known_error": "In our tests on 28 metals, its plasma frequencies missed the measured ones by 13% in the median and were mostly too high, most of all in the magnets Fe and FeSn, at 1.7 and 2.6 times the measured."}, "notes": ["The sums over the Fermi surface are at 300 K, without spin–orbit coupling. The plasma frequency is Drude's, unscreened. All electrons are taken to have one mean free path λ, which isn't calculated. Correlations that make electrons heavier are left out.", "These are the figures of the magnetic order that is given, and can change much with that order.", "The remaining notes are on the crystal's structure and ground state.", "r²SCAN puts the magnetic metals Cr, Fe and Co too low in energy beside many of their compounds, so one that has been made can seem unstable, most of all where that element is among its competing phases.", "r²SCAN can give a metal moments that are too large, or that the real one lacks, and can choose the wrong order."], "caution": "Some of these results are doubtful; see the notes after them.", "values": {"plasma_frequency_eV": 3.85, "rms_fermi_velocity_1e5_m_per_s": 2.67, "resistivity_times_mean_free_path_1e-16_ohm_m2": 10.1, "lowest_plasma_frequency_eV": 3.4, "highest_plasma_frequency_eV": 4.09, "resistivity_times_mean_free_path_along_best_axis_1e-16_ohm_m2": 8.45, "resistivity_times_mean_free_path_along_worst_axis_1e-16_ohm_m2": 13.2}, "structure": {"cell": {"a": 13.691, "b": 4.17, "c": 4.865, "beta": 90.36}, "sites": [["V", "4i", 0.0894, 0, 0.4429], ["V", "4i", 0.1801, 0, 0.9119], ["V", "4i", 0.3626, 0, 0.8091], ["V", "4i", 0.4544, 0, 0.2637], ["Cr", "4i", 0.273, 0, 0.3681], ["Mn", "2a", 0, 0, 0]], "relaxed_in": "r²SCAN", "starting_structure": "a calculated one from the Alexandria database"}, "ground_state": {"method": "r²SCAN", "program": "dft", "energy_above_hull_meV_per_atom": 35, "magnetic_order": "antiferromagnetic"}, "notes_on_the_results": {"notes": ["The plasma frequency is 4.09 eV along b, 4.03 along a and 3.40 along c, with a root mean square of 3.85. On their own k-mesh, these sums have 1.00 states per eV and atom at the Fermi level.", "The resistivity times λ is 8.45 × 10⁻¹⁶ Ω m² along b, 9.81 along a and 13.2 normal to the ab plane, with a harmonic mean of 10.1.", "These figures aren't quite converged: between the two densest k-meshes that were used, the lowest, the middle and the highest plasma frequency differ by 0.11, 0.14 and 0.12 eV, and their root mean square by 3%.", "A check of the slopes at some points suggests that the interpolation makes the plasma frequency about 5% too low.", "The remaining notes are on the crystal's structure and ground state.", "Another structure of this formula, one from Alexandria in space group C2/m too but with its atoms arranged differently, lies 19 meV per atom below the crystal."]}, "run_times": {"this_property": ["r²SCAN single point with band energies, 65 runs (22 atoms, 375 k-points, spin-polarised): from 72 s (bands at 338 k-points) to 11 min (bands at 320 k-points) on 16 vCPUs, summing to 3.8 h.", "BoltzTraP2, band interpolation and Boltzmann transport, 4 runs (22 atoms, 32 bands): from 8 s (85 irreducible k-points) to 20 s (1,662 irreducible k-points) on 4 vCPUs (Intel Xeon), summing to 45 s.", "BoltzTraP2, band interpolation and Boltzmann transport, 2 runs (22 atoms, 32 bands): 94 s (4,324 irreducible k-points) and 7.6 min (12,844 irreducible k-points) on 32 vCPUs (AMD EPYC).", "Together these used 65 vCPU-hours."]}}